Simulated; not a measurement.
{"formula": "MgGa4Al", "space_group": "P-6m2", "property": "relaxed structure and formation energy", "method": {"name": "r²SCAN", "program": "dft", "known_error": "On alloys and other crystals with few anions or none in our tests, it missed measured formation enthalpies by 0.05 eV per atom and volumes by 1.5% on average. Its competing phases and elements may have used any of our builds. Put on one zero, their energies agreed within 0.13 meV per atom in nine of ten, but about one magnetic run in fifty ended in another state."}, "notes": ["A learned potential took the relaxation's first steps, and DFT finished it. No distortion of lower symmetry was looked for, except any that an order of spins or orbitals brings, so the crystal may be unstable against one.", "The hull is built from a list of measured and predicted phases of these elements, in the same method. Most of those were relaxed by a learned potential and then loosely by DFT, which in a few left the potential's cell as it was.", "The states at the Fermi level are averaged over about 0.1 eV.", "A label such as Ga1 counts that element's sites, in the structure's order.", "The formation energy is relative to hcp Mg, α-Ga and fcc Al.", "Our list of phases has no other structure of this formula, so none was compared."], "values": {"formation_energy_eV_per_atom": 0.007, "energy_above_hull_meV_per_atom": 87, "cohesive_energy_eV_per_atom": 2.77, "band_gap_eV": 0.0, "states_at_fermi_level_per_eV_per_atom": 0.31, "unenhanced_sommerfeld_coefficient_mJ_per_K2_per_mol_of_atoms": 0.73, "density_g_per_cm3": 5.0, "volume_Å3_per_atom": 18.27, "magnetic_order": "none", "dimensions_of_bonding": 3, "is_polar": false, "nearest_neighbours_Å": {"Ga–Ga": 2.59, "Ga–Al": 2.81, "Mg–Ga": 2.83}, "neighbours": {"Mg": "12 Ga (6 at 2.83 and 6 at 3.26 Å) and 2 Al at 3.43 Å", "Ga1": "4 Ga (3 at 2.59 and 1 at 2.71 Å), 3 Mg at 2.83 Å and 3 Al at 3.23 Å", "Ga2": "4 Ga (3 at 2.59 and 1 at 2.63 Å), 3 Al at 2.81 Å and 3 Mg at 3.26 Å", "Al": "12 Ga (6 at 2.81 and 6 at 3.23 Å) and 2 Mg at 3.43 Å"}, "lowest_mixture_of_other_formulas": [{"formula": "Mg2Ga5", "space_group": "I4/mmm", "share_of_atoms": 0.583, "formation_energy_eV_per_atom": -0.137, "structure_is_from": "the Materials Project"}, {"formula": "Ga", "share_of_atoms": 0.25}, {"formula": "Al", "share_of_atoms": 0.167}], "energy_above_that_mixture_meV_per_atom": 87}, "structure": {"cell": {"a": 4.296, "c": 6.859}, "sites": [["Mg", "1a", 0, 0, 0], ["Ga", "2h", "1/3", "2/3", 0.1977], ["Ga", "2i", "2/3", "1/3", 0.3084], ["Al", "1b", 0, 0, 0.5]], "relaxed_in": "r²SCAN", "before_relaxation": {"source": "a calculated one from the Open Quantum Materials Database", "space_group": "P-6m2", "cell": {"a": 4.398, "c": 6.817}, "sites": [["Mg", "1a", 0, 0, 0], ["Ga", "2h", "1/3", "2/3", 0.2021], ["Ga", "2i", "2/3", "1/3", 0.3026], ["Al", "1b", 0, 0, 0.5]]}}, "notes_on_the_results": {"notes": ["No moments survive from a start with parallel spins."]}, "run_times": {"relaxation_and_ground_state": ["The learned potential PET-MAD, first guess at the structure, which DFT may not use (6 atoms): 12 s on 4 vCPUs (AMD EPYC).", "r²SCAN single point, 4 runs (6 atoms): from 8 s (108 k-points, spin-polarised) to 14 s (1,008 k-points) on 4 vCPUs (Intel Xeon), summing to 41 s.", "r²SCAN relaxation (6 atoms, 486 k-points, 6 steps): 17 s on 4 vCPUs (Intel Xeon).", "r²SCAN relaxation (6 atoms, 1,008 k-points, 6 steps): 9 s on 16 vCPUs (Intel Xeon).", "r²SCAN single point with band energies (6 atoms, 486 k-points, bands at 174 k-points): 17 s on 4 vCPUs (Intel Xeon).", "Together these used 8.2 vCPU-minutes."]}}